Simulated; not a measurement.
{"property": "how strain changes a hop's barrier", "host": "rhombohedral LaAlO3", "formula": "LaAlO3", "defect": "an interstitial Br", "symbol": "Br_i", "method": "Plane-wave PAW DFT, in a supercell of 160 sites with one k-point away from Γ, Gaussian smearing of 0.01 eV and no symmetry, at 0 K and without vibrations, dispersion or spin–orbit coupling. The starts are the lowest form and the highest saddle of the lowest path for long-range travel that a search with elastic bands had found in r²SCAN, without strain and with an older build. r²SCAN relaxed the atoms to 0.005 eV/Å without strain, and to 0.01 at each strain of the series. The saddle, to twice those forces, came from a minimum-mode search that tested its curvature and order once but not its ends, and was mostly followed by relaxations across that mode and our own Newton steps along it. HSE06 and PBEsol each moved the atoms again, without strain. Each method has its own lattice and elastic constants, and its cutoff's middle is 570 eV in r²SCAN, 510 eV in HSE06 and 510 eV in PBEsol. Each relaxed cell was searched for lower electronic states. A strained one starts from the unstrained structure and magnetic order, so another form may come lower under strain. Dipoles come from the stress less the perfect supercell's, averaged over the defect's own symmetry. Charged formation energies have Kumagai and Oba's correction, with r²SCAN's static permittivity and its slope in the strain. Their dipoles take the band edge's own slope, in place of the program's estimated offset. A barrier is a plain difference of energies.", "known_error": "This kind missed its check against measurements. The main methods missed five measured migration volumes, all small, by 93% of their mean size on average. Only one was in a host with a gap, germanium, where r²SCAN has the right sign but over twice the size. No saddle's anisotropy was checked. A migration volume can depend on the supercell's size, mostly in oxides and Ge. In r²SCAN a larger supercell changed 13 of 77 migration volumes by over 10% and 0.5 Å³, with a median of 19% among those. Ten of them were among the 32 in oxides, and two among the five in Ge.", "definitions": "Strain and stress are positive in tension. The conventional cell's a lies along x and its b in the plane of x and y, and tensors are listed as xx, yy, zz, yz, xz and xy. The elastic dipole is minus the formation energy's slope in the strain, with the atoms' chemical potentials fixed. The relaxation volume is that energy's slope in the pressure, where 1 Å³ is 6.24 meV/GPa. It's the crystal's change of volume at a fixed number of sites. An atom's listed neighbours are only its nearest, and may leave out bonds that are over about a tenth longer. A charged defect's values depend on where its electrons go, and have the Fermi level tied to the valence band's top unless they name the conduction band. Where a strain splits either edge, dipoles and slopes take its mean. The barrier is the saddle's energy over the lowest form's, which needn't lie beside it, and leaves out the defect's formation. The migration dipole is the saddle's less the mean over the lowest form's orientations, and a positive migration volume means that pressure raises the barrier. Under biaxial strain the crystal is a film on the named plane with a free face, and under uniaxial stress a bar along the named direction with free sides, both by linear elasticity. Slopes are for the printed orientation under each equivalent plane or direction. The series takes at each sign the one that lowers the energy most, as if the defect could turn, and does so for the form and the saddle separately, so it gives the easiest copy of this hop, which needn't be enough for long-range travel. The barrier's slopes hold only while a strain splits the lowest form's orientations by less than kT.", "notes": ["This host's stress is far from linear in a strain of 1%, so its elastic constants, and the volumes and slopes that rest on them, are rough.", "In its lowest form the added Br has taken a site of O, and the lattice nearby has made room for the O that it ousted.", "Another saddle on the path lay within 0.15 eV of this one, and could become the highest under strain.", "Another form lay within 0.15 eV of the lowest, and could fall below it under strain.", "This charge needn't be the stable one at a given Fermi level.", "The series has no value for the lowest form at a biaxial strain of -2%, since the whole supercell distorted, so the strained host may not be stable around it.", "The test that the saddle is of first order didn't settle.", "In r²SCAN even the far atoms around the saddle moved by a mean 0.10 Å, so its dipole probably depends on the supercell.", "At a uniaxial strain of +1% in r²SCAN, the saddle may have changed its form, as its energy is 24 meV higher than the stresses account for.", "The series has no value for the saddle at a biaxial strain of -2%, since the whole supercell distorted, so the strained host may not be stable around it."], "host_crystal": {"space_group": "R-3c", "a_b_c_Å": {"r²SCAN": [5.369, 5.369, 13.111], "HSE06": [5.359, 5.359, 13.07], "PBEsol": [5.354, 5.354, 13.05]}, "volume_per_atom_Å3": {"r²SCAN": 10.91, "HSE06": 10.83, "PBEsol": 10.8}, "bulk_modulus_GPa": {"r²SCAN": 200, "HSE06": 200, "PBEsol": 195}, "elastic_constants_in_r²SCAN_GPa": {"C11": 335, "C12": 164, "C13": 95, "C14": 47, "C24": -47, "C33": 427, "C44": 114, "C56": 47, "C66": 86}, "band_gap_eV": {"r²SCAN": 4.39, "HSE06": 5.46, "PBEsol": 3.94}, "gap_under_pressure_meV_per_GPa": {"r²SCAN": -5.9, "HSE06": -9.1, "PBEsol": -7.3}}, "lowest_form": {"charge": 1, "net_spin_μB": 0, "structure_in_r²SCAN": {"point_group_within_0.1_Å": "1", "in_words": "One Br has 2 Al at 2.28 to 2.29 Å, 1 O at 2.69 Å and 4 La at 2.77 to 3.04 Å, and lies on a site of O, which in the perfect crystal has 6 neighbours at a mean 2.42 Å. One O has 1 O at 1.42 Å, 1 Al at 1.81 Å and 2 La at 2.46 to 2.47 Å, and lies 0.65 Å from a site of O, which in the perfect crystal has 6 neighbours at a mean 2.42 Å. One O has 1 O at 1.42 Å, 1 Al at 1.80 Å and 2 La at 2.43 to 2.44 Å, and lies 0.79 Å from a site of O, which in the perfect crystal has 6 neighbours at a mean 2.42 Å. The host's other largest moves are Al by 0.49 Å, O by 0.37 Å, Al by 0.32 Å and La by 0.32 Å.", "nearest_atoms_Å": ["Br -0.95 -0.66 -1.40", "O 0.04 0.88 0.57", "O 0.91 -0.22 0.83", "Al 0.83 -1.59 -0.33", "Al 0.50 2.04 1.88", "O 2.22 -2.08 0.59", "Al -2.39 0.48 -2.78", "La 0.52 -1.29 2.97", "La 3.29 0.31 0.68", "La -2.36 0.42 0.86", "La 0.55 1.98 -1.58", "La -2.31 -3.07 -1.50", "La 0.61 -1.26 -3.80"]}, "Bader_charges_and_volumes_in_r²SCAN": "Br -0.76 e and 18.8 Å³; O -0.81 e and 8.7 Å³; O -0.84 e and 8.7 Å³; the perfect host's Al +2.60 e and 3.0 Å³; the perfect host's La +2.14 e and 16.6 Å³; the perfect host's O -1.58 e and 11.6 Å³", "elastic_dipole_eV": {"r²SCAN": [38.1, 50.5, 37.6, 1.0, 2.0, -8.7], "HSE06": [37.3, 50.4, 37.4, 1.1, 1.9, -8.6], "PBEsol": [34.8, 48.2, 36.7, 1.8, 2.1, -7.5]}, "relaxation_volume_Å3": {"r²SCAN": 33.7, "HSE06": 33.5, "PBEsol": 32.8}, "relaxation_volume_with_the_Fermi_level_at_the_conduction_band_Å3": {"r²SCAN": 32.8, "HSE06": 32.0, "PBEsol": 31.6}}, "saddle": {"charge": 1, "net_spin_μB": 0, "structure_in_r²SCAN": {"point_group_within_0.1_Å": "1", "in_words": "One Br has 1 O at 1.93 Å, 1 Al at 2.20 Å, 1 Al at 2.50 Å and 1 La at 2.68 Å, and lies 0.40 Å from a site of O, which in the perfect crystal has 6 neighbours at a mean 2.42 Å. One O lies between the sites, with 1 Al at 1.80 Å, 1 O at 1.86 Å, 1 Br at 1.93 Å and 2 La at 2.40 to 2.44 Å. One O has 1 Al at 1.83 Å, 1 O at 1.86 Å and 2 La at 2.36 to 2.43 Å, and lies 0.75 Å from a site of O, which in the perfect crystal has 6 neighbours at a mean 2.42 Å. The host's other largest moves are La by 0.45 Å, Al by 0.43 Å, Al by 0.37 Å and O by 0.37 Å.", "nearest_atoms_Å": ["Br -0.08 1.19 -1.44", "O 0.24 -0.01 0.03", "O -0.16 -1.18 1.42", "Al -1.56 -0.14 0.06", "Al 1.46 -1.62 2.17", "Al 1.79 1.66 -2.49", "La -1.29 -3.20 1.00", "O 0.22 -2.33 3.46", "La 1.58 1.64 1.14", "La -1.26 -0.05 3.26", "La 1.50 -1.66 -1.26", "La -1.50 3.45 -1.13"]}, "Bader_charges_and_volumes_in_r²SCAN": "Br -0.26 e and 16.8 Å³; O -0.95 e and 8.7 Å³; O -1.25 e and 10.3 Å³", "elastic_dipole_eV": {"r²SCAN": [39.1, 38.1, 48.9, -8.6, -4.2, -0.5], "HSE06": [36.7, 36.9, 51.1, -9.8, -4.1, -2.0], "PBEsol": [35.2, 34.4, 49.2, -9.6, -2.8, -2.7]}, "relaxation_volume_Å3": {"r²SCAN": 33.5, "HSE06": 33.1, "PBEsol": 32.3}, "relaxation_volume_with_the_Fermi_level_at_the_conduction_band_Å3": {"r²SCAN": 32.6, "HSE06": 31.7, "PBEsol": 31.1}}, "hop": {"largest_moves_between_its_ends": "O by (-0.1, -0.8, 0.9) Å", "barrier_eV": {"r²SCAN": 1.57, "HSE06": 1.92, "PBEsol": 1.33}, "migration_dipole_eV": {"r²SCAN": [-5.2, -6.2, 11.4, -8.6, -4.2, -0.5], "HSE06": [-7.1, -7.0, 13.7, -9.8, -4.1, -2.0], "PBEsol": [-6.3, -7.1, 12.5, -9.6, -2.8, -2.7]}, "migration_volume_Å3": {"r²SCAN": -0.2, "HSE06": -0.3, "PBEsol": -0.5}, "slopes_of_the_barrier": {"meV_per_%_of_biaxial_strain": {"(0 0 1)": {"r²SCAN": 164, "HSE06": 202, "PBEsol": 194}}, "meV_per_%_of_strain_under_uniaxial_stress": {"[1 0 0]": {"r²SCAN": -27, "HSE06": -16, "PBEsol": -74}, "[1 1 0]": {"r²SCAN": 52, "HSE06": 79, "PBEsol": 92}, "[0 1 0]": {"r²SCAN": 85, "HSE06": 71, "PBEsol": 57}}}, "classical_rates_with_an_assumed_prefactor_of_1e13_per_s": {"at_400_°C": {"log10_of_hops_per_s": {"r²SCAN": 1.3, "HSE06": -1.4, "PBEsol": 3.0}, "factor_at_1_GPa_of_pressure": {"r²SCAN": 1.0, "HSE06": 1.0, "PBEsol": 1.1}, "range_of_the_methods_in_decades": 4.4}}}, "agreement_of_the_methods": "Each of the defect's volumes and slopes has 3 methods. Of the 9 that aren't close to zero, they agree on every sign, and their range is a median 19% of the largest size.", "series_in_r²SCAN": {"hydrostatic_pressure": {"volume_change_%": [-1.5, 0.0, 1.5], "pressure_GPa": [3.11, 0.0, -2.89], "lowest_form": {"mean_distance_from_Br_to_its_2_nearest_Al_Å": [2.27, 2.287, 2.304]}, "saddle": {"mean_distance_from_Br_to_its_1_nearest_O_Å": [1.925, 1.929, 1.933]}, "barrier_eV": [1.563, 1.567, 1.57]}, "biaxial_strain_on_(0 0 1)": {"strain_%": [-2.0, -1.0, 0.0, 1.0, 2.0], "stress_GPa": [-9.87, -4.75, 0.0, 4.41, 8.51], "volume_change_per_unit_strain": 1.56, "lowest_form": {"mean_distance_from_Br_to_its_2_nearest_Al_Å": [null, 2.266, 2.287, 2.305, 2.326]}, "saddle": {"mean_distance_from_Br_to_its_1_nearest_O_Å": [null, 1.922, 1.929, 1.928, 1.93]}, "barrier_eV": [null, 1.441, 1.567, 1.714, 1.813]}, "uniaxial_stress_along_[1 0 0]_unless_another_is_named": {"strain_%": [-1.0, 0.0, 1.0], "stress_GPa": [-2.92, 0.0, 3.09], "volume_change_per_unit_strain": 0.35, "lowest_form": {"direction": ["[1 0 0]", null, "[0 1 0]"], "mean_distance_from_Br_to_its_2_nearest_Al_Å": [2.278, 2.287, 2.299]}, "saddle": {"direction": ["[0 1 0]", null, "[1 0 0]"], "mean_distance_from_Br_to_its_1_nearest_O_Å": [1.929, 1.929, 1.923]}, "barrier_eV": [1.58, 1.567, 1.738]}}, "run_times": ["r²SCAN relaxation and search for lower states of the perfect supercell, in the DFT code (160 atoms): 339 s on 8 vCPUs (AMD EPYC).", "r²SCAN relaxation and search for lower states, in the DFT code (161 atoms): 390 s on 8 vCPUs (AMD EPYC 9755).", "r²SCAN relaxations and searches for lower states under strain of the perfect supercell, in the DFT code, 4 runs (160 atoms): 531 to 950 s each on 8 vCPUs (AMD EPYC).", "r²SCAN relaxations and searches for lower states under strain, in the DFT code (161 atoms): 2,236 s on 8 vCPUs (AMD EPYC 9755).", "r²SCAN saddle search and search for lower states, in the DFT code (161 atoms): 1,898 s on 8 vCPUs (AMD EPYC 9755).", "r²SCAN saddle searches and searches for lower states under strain, in the DFT code (161 atoms): 3,696 s on 8 vCPUs (AMD EPYC 9755).", "HSE06 relaxation and search for lower states of the perfect supercell, in the DFT code (160 atoms): 37 s on one H200.", "HSE06 relaxation and search for lower states, in the DFT code (161 atoms): 61 s on one H100.", "HSE06 saddle search and search for lower states, in the DFT code (161 atoms): 111 s on one H100.", "PBEsol relaxation and search for lower states of the perfect supercell, in the DFT code (160 atoms): 165 s on 8 vCPUs (AMD EPYC).", "PBEsol relaxation and search for lower states, in the DFT code (161 atoms): 179 s on 8 vCPUs (AMD EPYC 9755).", "PBEsol saddle search and search for lower states, in the DFT code (161 atoms): 204 s on 8 vCPUs (AMD EPYC 9755)."]}